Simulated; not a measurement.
{"formula": "ScIn3S6", "space_group": "P2_1/m", "property": "elastic stiffness", "method": {"name": "r²SCAN, from the stresses under strains of about 1% with the atoms relaxed, at 0 K", "program": "dft", "known_error": "In our tests of r²SCAN on semiconductors and insulators without moments, the bulk modulus was typically 6% from the measured one (167 crystals), and the shear modulus 4%, mostly too high (57)."}, "notes": ["The constants are the independent ones, in Voigt's notation, with x along a and y in the plane of a and b.", "The first three moduli are a polycrystal's, as Hill's means of Reuss's and Voigt's bounds, and they give the sound speeds and the Debye temperature. The hydrostatic bulk modulus is a single crystal's, in the limit of zero pressure. The minimum conductivity is Cahill's estimate of what vibrations alone would carry in the same solid fully disordered, at high temperature, and isn't the crystal's.", "An elastically stable crystal can still have unstable vibrations.", "The remaining notes are on the crystal's structure and ground state.", "The gap in r²SCAN is typically 20 to 30% too narrow, by our tests."], "structure": {"cell": {"a": 10.662, "b": 3.8, "c": 11.128, "beta": 111.35}, "sites": [["Sc", "2e", 0.1909, 0.25, 0.0446], ["In", "2e", 0.3345, 0.25, 0.4309], ["In", "2e", 0.5907, 0.25, 0.166], ["In", "2e", 0.9843, 0.25, 0.7031], ["S", "2e", 0.1067, 0.25, 0.4537], ["S", "2e", 0.2392, 0.25, 0.8047], ["S", "2e", 0.5646, 0.25, 0.3973], ["S", "2e", 0.5963, 0.25, 0.929], ["S", "2e", 0.7678, 0.25, 0.7552], ["S", "2e", 0.9608, 0.25, 0.093]], "relaxed_in": "r²SCAN", "starting_structure": "a calculated one from the Alexandria database"}, "values": {"bulk_modulus_GPa": 70.1, "shear_modulus_GPa": 27.1, "young_modulus_GPa": 72.1, "poisson_ratio": 0.33, "elastically_stable": true, "elastic_constants_GPa": {"C11": 130, "C12": 53.7, "C13": 55.1, "C22": 125, "C23": 36.4, "C33": 100, "C44": 14.4, "C55": 36.6, "C66": 26.9, "C15": 6.2, "C25": 2.9, "C35": 10.8, "C46": 5.5}, "density_g_per_cm3": 4.6, "hydrostatic_bulk_modulus_GPa": 68.4, "bulk_modulus_bounds_GPa": [68.4, 71.8], "shear_modulus_bounds_GPa": [24.6, 29.6], "universal_anisotropy_index": 1.1, "bulk_over_shear_modulus": 2.58, "young_moduli_along_x_y_z_GPa": [90.0, 101, 73.6], "linear_compressibilities_along_x_y_z_per_TPa": [2.9, 4.79, 6.94], "longitudinal_sound_speed_km_per_s": 4.81, "transverse_sound_speed_km_per_s": 2.43, "mean_sound_speed_km_per_s": 2.72, "debye_temperature_K": 294, "minimum_lattice_thermal_conductivity_W_per_m_K": 0.71}, "ground_state": {"method": "r²SCAN", "program": "dft", "energy_above_hull_meV_per_atom": 85, "magnetic_order": "none"}, "run_times": {"this_property": ["r²SCAN relaxation in a fixed cell for the elastic constants, 9 runs (20 atoms, 48 k-points): from 14 s (3 steps) to 33 s (5 steps) on 16 vCPUs (AMD EPYC), summing to 3.4 min."]}}